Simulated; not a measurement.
{"formula": "CuS2F", "space_group": "C222_1", "property": "Seebeck coefficient against doping and temperature", "of": {"carriers": "holes"}, "method": {"name": "Boltzmann equation at a constant relaxation time, on HSE06's bands with spin–orbit coupling, as our own script fitted them to its levels and r²SCAN's", "program": "The DFT code and BoltzTraP2 26.3.1", "known_error": "In our tests on five undoped semimetals at 300 K, it had the wrong sign in two, and missed the measured coefficients by 8 to 79 μV/K, while it gave another, Fe₂VAl, a false gap of about 1 eV. In later tests with the DFT code on ScAs and WSi₂, whose bands overlap by over 1 eV, it had the right signs, and missed their small coefficients by up to 7 μV/K. Our only test on a doped crystal whose bands overlap by over 0.1 eV in r²SCAN was Cu₃SbSe₄, which is really a semiconductor, and there it missed measured coefficients by up to 370 μV/K."}, "notes": ["Each mass is that of one parabolic band with as many holes and the same conductivity or Seebeck coefficient. Those are of the holes alone, and count the undoped crystal's own among them.", "The values without an axis are for grains of all orientations side by side.", "While one sign of carrier conducts, the coefficient depends on how the relaxation time changes with energy, and not on its length. The second set of values has scattering in proportion to the density of states, which in doped crystals missed measurements by more, nearly always falling short, and sometimes had the wrong sign. Among undoped semimetals it had the measured sign in CoSi, NbP, NbAs, TaAs and ScAs, but on r²SCAN's bands not in Fe₂VAl.", "Doping only moves the Fermi level in the static crystal's bands, which is crude at 10²¹ per cm³. Phonon drag and polarons are left out, and whether the crystal can be so doped or so heated isn't calculated."], "caution": "Some of these results are doubtful; see the notes after them.", "values": {"net_doping_per_cm3": [1e+18, 1e+19, 1e+20, 1e+21], "seebeck_coefficient_microvolt_per_K": {"300 K": [-2, -1, -1, 6], "600 K": [-3, -3, -2, 10], "900 K": [-6, -6, -4, 13]}, "seebeck_coefficient_with_scattering_by_density_of_states_microvolt_per_K": {"300 K": [4, 4, 5, 6], "600 K": [7, 7, 9, 10], "900 K": [7, 7, 9, 11]}, "seebeck_coefficient_by_axis_microvolt_per_K": {"a": {"300 K": [-9, -9, -7, 9], "600 K": [-15, -15, -12, 12], "900 K": [-22, -21, -18, 12]}, "b": {"300 K": [10, 10, 11, 10], "600 K": [19, 19, 20, 20], "900 K": [26, 26, 27, 27]}, "c": {"300 K": [-15, -15, -14, -10], "600 K": [-30, -30, -29, -19], "900 K": [-44, -44, -43, -26]}}, "conductivity_over_relaxation_time_1e18_per_ohm_m_s": {"300 K": [60, 60, 60, 66], "600 K": [61, 61, 61, 66], "900 K": [63, 63, 63, 67]}, "conductivity_over_relaxation_time_by_axis_1e18_per_ohm_m_s": {"a": {"300 K": [36, 36, 35, 39], "600 K": [38, 38, 37, 39], "900 K": [40, 40, 39, 40]}, "b": {"300 K": [86, 87, 89, 120], "600 K": [88, 88, 90, 120], "900 K": [90, 90, 92, 120]}, "c": {"300 K": [57, 57, 55, 40], "600 K": [59, 58, 56, 41], "900 K": [60, 60, 58, 43]}}, "undoped_seebeck_coefficient_microvolt_per_K": {"300 K": -2, "600 K": -3, "900 K": -6}, "undoped_seebeck_coefficient_with_scattering_by_density_of_states_microvolt_per_K": {"300 K": 4, "600 K": 7, "900 K": 7}, "undoped_seebeck_coefficient_by_axis_microvolt_per_K": {"a": {"300 K": -9, "600 K": -15, "900 K": -22}, "b": {"300 K": 10, "600 K": 19, "900 K": 26}, "c": {"300 K": -15, "600 K": -30, "900 K": -44}}, "undoped_conductivity_over_relaxation_time_1e18_per_ohm_m_s": {"300 K": 60, "600 K": 61, "900 K": 63}, "undoped_conductivity_over_relaxation_time_by_axis_1e18_per_ohm_m_s": {"a": {"300 K": 36, "600 K": 38, "900 K": 40}, "b": {"300 K": 86, "600 K": 88, "900 K": 90}, "c": {"300 K": 58, "600 K": 59, "900 K": 60}}, "undoped_carriers_of_each_sign_per_cm3": {"300 K": 5.3e+20, "600 K": 5.5e+20, "900 K": 5.9e+20}, "fermi_level_below_the_valence_band_top_eV": {"300 K": [0.33, 0.33, 0.35, 0.54], "600 K": [0.33, 0.34, 0.35, 0.54], "900 K": [0.34, 0.34, 0.36, 0.54]}, "conductivity_mass_in_electron_masses": {"300 K": [0.53, 0.53, 0.54, 0.61], "600 K": [0.54, 0.54, 0.55, 0.62], "900 K": [0.56, 0.56, 0.57, 0.64]}, "seebeck_mass_in_electron_masses": {"300 K": [0.64, 0.64, 0.64, 0.59], "600 K": [0.64, 0.64, 0.64, 0.59], "900 K": [0.63, 0.63, 0.63, 0.59]}, "highest_power_factor_over_relaxation_time_1e10_W_per_m_K2_s": {"300 K": 0.2, "600 K": 0.67, "900 K": 1.1}, "doping_at_that_power_factor_per_cm3": {"300 K": 1e+21, "600 K": 1e+21, "900 K": 1e+21}, "seebeck_coefficient_at_that_power_factor_microvolt_per_K": {"300 K": 6, "600 K": 10, "900 K": 13}, "overlap_of_these_bands_eV": 0.81}, "structure": {"cell": {"a": 7.384, "b": 6.614, "c": 5.152}, "sites": [["Cu", "4a", 0.1818, 0, 0], ["S", "8c", 0.1278, 0.3584, 0.7884], ["F", "4b", 0, 0.0987, 0.25]], "relaxed_in": "r²SCAN+rVV10", "starting_structure": "a calculated one from the Alexandria database"}, "ground_state": {"method": "r²SCAN+rVV10", "program": "dft", "energy_above_hull_meV_per_atom": 36, "magnetic_order": "none"}, "notes_on_the_results": {"notes": ["The bands are r²SCAN's, corrected by a fit to HSE06's own levels at 66 k-points. Near the edges the fit misses a point that is left out of it by about 11 meV, on average.", "The bands have an overlap of 0.81 eV, against an overlap of 0.97 eV in r²SCAN with spin–orbit coupling. A narrow gap or an overlap can change much with the method, and these results with it.", "Within 0.3 eV of their top, the valence bands have maxima at the zone-boundary point k = (1, 0, 0) (one valley). Here k is in the reciprocal axes of the conventional cell. Valleys with a barrier of under 15 meV between them count as one.", "BoltzTraP2 interpolated the bands from 799 k-points that symmetry leaves distinct, and misses further points in and around the overlap by about 1 meV.", "If the real crystal has a gap, even HSE06 may leave it too narrow or closed, since the structure was relaxed without one, which can move the bonds that set it.", "The undoped crystal's own electrons and holes change the coefficient by 10 μV/K or more up to 10²¹ per cm³ at 300 K, up to 10²¹ at 600 K and up to 10²¹ at 900 K, and the second set's often at heavier doping and lower temperature too. Those values, of which some even have their sign reversed, hang on the overlap, and on giving electrons and holes the same relaxation time.", "The undoped values hang on the overlap, and the coefficient above all on the assumption that electrons and holes have the same relaxation time. At 300, 600 and 900 K the two sets disagree even in its sign, so the bands alone don't settle it.", "The highest power factor is sought among the dopings of 10¹⁷ to 10²¹ per cm³ that give the coefficient the carriers' own sign, and leave the Fermi level within 0.5 eV of the overlap. At 300, 600 and 900 K it is still rising at one of those limits. At 300, 600 and 900 K its coefficient is under 100 μV/K in size, so the carriers' own conduction of heat would leave a poor thermoelectric.", "The remaining notes are on the crystal's structure and ground state.", "The crystal's strongest bonds, judged by their lengths, formed layers before its relaxation, and now form a three-dimensional network."]}, "run_times": {"this_property": ["r²SCAN single point, 2 runs (8 atoms): 10 s (105 k-points) and 31 s (700 k-points) on 4 vCPUs (Intel Xeon).", "r²SCAN single point with band energies (8 atoms, 360 k-points, bands at 275 k-points): 12 s on 16 vCPUs (Intel Xeon).", "r²SCAN+SOC single point with band energies, 11 runs (8 atoms, 392 k-points): from 24 s (bands at 19 k-points) to 55 s (bands at 143 k-points) on 16 vCPUs, summing to 6.9 min.", "Gaussian-process model of a hybrid's correction to the bands, 4 runs: 2 s each on 4 vCPUs (AMD EPYC), summing to 8 s.", "HSE06+SOC single point with band energies, 3 runs (8 atoms, 48 k-points, light settings): from 75 s (bands at 16 k-points) to 2.0 min (bands at 20 k-points) on 16 vCPUs, summing to 4.7 min.", "BoltzTraP2, band interpolation and Boltzmann transport (8 atoms, 12 bands, 799 irreducible k-points): 29 s on 4 vCPUs (AMD EPYC).", "BoltzTraP2, band interpolation and search for valleys (8 atoms, 12 bands, 799 irreducible k-points): 24 s on 4 vCPUs (AMD EPYC).", "Together these used 3.3 vCPU-hours."]}}